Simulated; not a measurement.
{"material": "amorphous SiO₂/largely crystalline HfO₂ with an oxide layer of 50% Tm and 50% Y", "family": "dipole layers between amorphous silica and largely crystalline hafnia", "design": {"dopant": "Y", "codopant": "Tm", "share": 50}, "added_cations_1e14_per_cm2": {"Tm": 3.63, "Y": 3.63}, "method": "Learned potentials made this structure. NEP89 quenched the two films, and PET-MAD relaxed them, and then, with every mass set to 25 u, melted the middle of the stack at 5000 K, held it at 3200 K for 4.5 ps, cooled it to 1400 K in 9 ps and then to 100 K, and relaxed it. r²SCAN in our DFT code at 500 eV (PAW, Γ point, dipole correction) then relaxed it for up to 12 steps, towards 0.12 eV/Å. Atoms tagged 0 stayed where the potentials put them, and those tagged 2 moved as one body. The undoped stacks' and crystalline oxides' values were calculated beforehand in our DFT code, with the same PAW files. A threshold shift is the vacuum step of a blank, which is the same stack with a layer of HfO₂, less this stack's. The learned potential is poor for open 4f shells, so it melted Lu in place of Tm, and only the DFT relaxation tells the two apart. There Tm is trivalent, with its 4f electrons held in the core, so their levels are left out of the gap.", "check_against_measurements": "This method missed its check: for six elements, differences between mean shifts were 0.32 V off, where 0.25 was allowed and predicting no change gives 0.44. That supports a large change's direction, and not its size. The other quantities are unchecked. No measured shift was compared for Tm. Measured with Y alone, in other stacks: −0.14 V for 0.1 nm of its oxide, and −0.22 V for 0.7 nm (Zheng et al., IEEE Transactions on Electron Devices, 2022).", "limits": "There is no silicon channel, gate metal or fixed charge, and the layer was put at the interface by hand. The potentials have no explicit long-range electrostatics. PET-MAD's energies favour large dipoles more than r²SCAN's do, so it probably exaggerates differences between layers. The slab's free faces can set its gap. The melt's height is fixed by an assumed volume for each oxide, which the added thickness mostly repeats.", "note": "This is one small glass. Its step scatters from glass to glass by 0.6 to 1.2 V, depending on the layer, so only the mean of many is a prediction. A state's shares are as our DFT code divides it among the atoms, and another division would give other shares.", "caution": "Some of these results are doubtful; see the notes after them.", "zero_of_the_shifts": "The blank only adds HfO₂ to HfO₂, which should shift nothing, yet its vacuum step lies 0.26 ± 0.05 V from that of the stack with no layer, for an unknown cause. So the zero of these shifts is unsure by about that much, and those from the blank were mostly more negative than the measured ones.", "threshold_shift_of_all_cells_V": {"mean": -0.305, "standard_error": 0.077, "cells": 127, "mean_from_the_stack_with_no_layer": -0.043}, "r2SCAN": {"vacuum_step_hafnia_less_silica_eV": -1.434, "slab_gap_eV": 4.241, "highest_filled_state_shares": {"O": 0.95, "Si": 0.02, "Hf": 0.0, "Tm": 0.02, "Y": 0.01}, "lowest_empty_state_shares": {"O": 0.39, "Si": 0.0, "Hf": 0.61, "Tm": 0.0, "Y": 0.0}, "threshold_shift_V": -0.49, "largest_force_left_eV_per_angstrom": 0.213, "dopants": {"Tm": {"effective_coordination_number": 4.86, "oxygen_bond_angstrom": 2.187, "share_of_its_oxygens_on_Si": 0.62, "share_of_its_oxygens_on_Hf": 0.25}, "Y": {"effective_coordination_number": 5.19, "oxygen_bond_angstrom": 2.274, "share_of_its_oxygens_on_Si": 0.3, "share_of_its_oxygens_on_Hf": 0.6}}, "Si_O_Si_bridges": 43, "oxygens_on_one_Si": 10, "O_O_bonds": 0}, "structure_from_the_learned_potentials": {"cell_angstrom": [10.5, 10.5, 29.0], "elements": "O O O O O Si O Si O O O O Si O Si O Si O Si O O O O Si O Si Si Si O Si O O O Si O Si Si O Si Si O O Si O O Si O Si O O O O O O O Si Si O O O O Si O O O O O O Si O O Si O O O O Hf O Hf Hf Hf Hf O O O O O O O Hf O O O O O O Hf O Hf Hf O O O O O O Hf O O O O Hf O Hf O O O Hf O Hf O O O O Hf O O O O O Hf Hf Hf O O Hf Hf O O Hf O Hf Hf Hf Tm O O Tm O O Y O Y O Tm Tm O O O Y O O Y O", "tags": "11101000101010011001111111101001000111111101001000110011101000000100001011211122222121222121112122121111212211212121222222112212221211111211211211111111111111111111", "positions_angstrom": [[4.411, 1.504, 10.528], [2.431, 7.724, 9.913], [5.513, 4.346, 12.025], [7.817, 4.798, 7.976], [9.006, 2.812, 11.329], [1.522, 1.25, 6.226], [5.402, 3.393, 7.719], [4.64, 0.647, 6.357], [6.82, 1.62, 13.816], [2.52, 8.545, 5.405], [4.138, 4.7, 9.742], [1.077, 5.396, 6.706], [4.505, 0.3, 9.441], [9.558, 6.74, 7.937], [8.636, 4.002, 6.82], [10.171, 0.432, 12.051], [2.679, 7.485, 11.5], [3.071, 0.876, 6.111], [10.462, 2.067, 8.579], [1.436, 7.529, 12.541], [9.154, 3.57, 14.174], [7.591, 6.642, 9.802], [3.911, 1.466, 13.297], [10.195, 3.874, 10.804], [9.463, 1.051, 9.432], [0.172, 3.73, 13.694], [5.331, 8.911, 11.591], [1.106, 8.886, 6.123], [8.817, 8.125, 11.606], [4.436, 5.568, 5.724], [0.708, 10.421, 5.663], [0.597, 2.968, 9.8], [4.964, 9.688, 5.723], [10.241, 6.297, 6.518], [1.336, 2.779, 5.62], [7.187, 0.229, 13.07], [4.116, 4.625, 11.362], [7.732, 0.569, 11.547], [3.454, 1.861, 11.822], [9.104, 1.186, 11.019], [3.779, 8.585, 12.0], [9.63, 5.077, 9.938], [2.011, 4.146, 6.252], [1.295, 10.106, 13.82], [1.316, 8.785, 7.749], [4.153, 4.334, 8.204], [2.061, 1.041, 11.62], [5.995, 3.208, 6.195], [0.04, 7.7, 5.74], [4.352, 5.691, 7.345], [3.321, 6.004, 11.886], [8.123, 9.724, 13.983], [7.597, 3.036, 6.089], [9.241, 5.176, 5.851], [2.997, 10.217, 9.27], [1.068, 0.886, 12.87], [7.696, 6.977, 11.408], [9.753, 3.099, 7.561], [6.184, 7.561, 11.7], [5.626, 4.54, 5.33], [3.855, 8.33, 7.644], [4.02, 8.399, 6.014], [4.667, 7.1, 5.278], [5.421, 1.825, 5.591], [1.115, 1.322, 7.77], [5.395, 9.61, 10.119], [2.792, 3.655, 7.605], [5.012, 0.698, 7.941], [2.661, 8.774, 8.667], [3.067, 4.83, 5.21], [3.084, 3.435, 11.745], [8.626, 5.834, 8.906], [5.37, 2.769, 16.67], [7.466, 0.821, 18.223], [2.245, 2.149, 23.788], [0.09, 5.624, 17.885], [3.932, 9.447, 19.683], [5.787, 8.479, 19.924], [7.494, 8.546, 23.361], [2.243, 5.96, 22.266], [0.494, 8.547, 23.364], [0.494, 3.296, 23.364], [7.495, 7.073, 21.973], [2.196, 0.42, 20.018], [0.494, 9.798, 21.779], [8.41, 3.412, 17.732], [0.495, 1.825, 21.974], [5.745, 7.401, 23.788], [0.495, 4.548, 21.781], [5.257, 4.854, 16.095], [9.242, 9.84, 23.735], [4.318, 5.426, 17.947], [2.247, 5.358, 19.909], [9.112, 8.508, 19.746], [9.243, 2.149, 23.787], [2.622, 0.938, 16.206], [3.995, 8.546, 23.365], [7.493, 1.824, 21.973], [5.564, 1.702, 18.436], [5.743, 5.96, 22.266], [5.764, 5.757, 20.11], [0.343, 0.424, 18.1], [4.107, 0.302, 18.195], [5.086, 9.866, 15.426], [2.244, 7.4, 23.79], [9.263, 3.198, 20.09], [5.743, 0.711, 22.263], [9.244, 7.399, 23.789], [5.737, 0.505, 20.171], [2.166, 8.367, 19.798], [3.992, 4.546, 21.782], [0.467, 9.511, 19.614], [7.494, 9.797, 21.778], [9.177, 7.213, 18.128], [3.992, 9.796, 21.78], [7.314, 8.498, 17.871], [2.242, 9.841, 23.738], [2.243, 0.711, 22.264], [0.494, 7.074, 21.974], [9.244, 0.711, 22.262], [5.744, 2.15, 23.788], [5.743, 4.592, 23.74], [8.829, 7.124, 16.064], [9.252, 5.795, 20.082], [7.494, 3.296, 23.364], [3.994, 1.824, 21.975], [3.861, 4.861, 14.827], [3.994, 7.072, 21.977], [7.492, 4.547, 21.78], [2.241, 4.591, 23.741], [9.374, 1.825, 18.6], [9.244, 5.96, 22.265], [7.434, 9.735, 19.637], [0.865, 2.259, 13.682], [9.221, 0.485, 20.154], [5.751, 7.071, 18.41], [4.144, 4.42, 19.679], [9.243, 4.589, 23.737], [4.043, 8.11, 18.108], [2.221, 1.384, 18.098], [5.744, 9.842, 23.737], [0.361, 4.513, 19.594], [7.66, 4.432, 19.583], [3.994, 3.295, 23.365], [2.323, 6.076, 14.188], [5.824, 9.916, 12.742], [7.494, 5.81, 18.102], [5.006, 1.425, 15.018], [8.023, 5.735, 12.362], [3.575, 2.739, 18.842], [10.039, 8.736, 13.119], [0.388, 4.351, 12.175], [2.158, 7.008, 17.92], [6.925, 4.612, 15.064], [2.936, 9.596, 15.261], [7.268, 3.915, 13.075], [0.774, 2.899, 18.444], [0.74, 4.827, 14.74], [5.735, 6.849, 16.287], [8.911, 4.833, 16.04], [5.974, 3.279, 19.601], [0.384, 8.273, 17.943], [6.95, 8.494, 15.676], [2.331, 7.58, 15.668]]}, "structure_after_r2SCAN": {"cell_angstrom": [10.5, 10.5, 29.0], "elements": "O O O O O Si O Si O O O O Si O Si O Si O Si O O O O Si O Si Si Si O Si O O O Si O Si Si O Si Si O O Si O O Si O Si O O O O O O O Si Si O O O O Si O O O O O O Si O O Si O O O O Hf O Hf Hf Hf Hf O O O O O O O Hf O O O O O O Hf O Hf Hf O O O O O O Hf O O O O Hf O Hf O O O Hf O Hf O O O O Hf O O O O O Hf Hf Hf O O Hf Hf O O Hf O Hf Hf Hf Tm O O Tm O O Y O Y O Tm Tm O O O Y O O Y O", "tags": "11101000101010011001111111101001000111111101001000110011101000000100001011211122222121222121112122121111212211212121222222112212221211111211211211111111111111111111", "positions_angstrom": [[4.385, 1.516, 10.464], [2.461, 7.718, 9.894], [5.585, 4.494, 11.913], [7.817, 4.798, 7.976], [8.928, 2.922, 11.206], [1.522, 1.25, 6.226], [5.402, 3.393, 7.719], [4.64, 0.647, 6.357], [6.598, 1.89, 13.438], [2.52, 8.545, 5.405], [4.056, 4.669, 9.744], [1.077, 5.396, 6.706], [4.505, 0.28, 9.422], [9.558, 6.74, 7.937], [8.636, 4.002, 6.82], [10.023, 0.612, 11.957], [2.663, 7.505, 11.478], [3.071, 0.876, 6.111], [10.462, 2.067, 8.579], [1.407, 7.567, 12.484], [9.198, 3.634, 14.089], [7.69, 6.776, 9.781], [3.762, 1.076, 13.111], [10.203, 3.907, 10.746], [9.398, 1.085, 9.339], [0.218, 3.761, 13.617], [5.361, 8.867, 11.584], [1.106, 8.886, 6.123], [8.716, 8.282, 11.823], [4.436, 5.568, 5.724], [0.708, 10.421, 5.663], [0.603, 2.96, 9.789], [4.964, 9.688, 5.723], [10.241, 6.297, 6.518], [1.336, 2.779, 5.62], [7.118, 0.471, 12.863], [4.127, 4.642, 11.363], [7.568, 0.703, 11.302], [3.37, 1.78, 11.719], [8.996, 1.282, 10.896], [3.801, 8.569, 12.034], [9.692, 5.113, 9.873], [2.011, 4.146, 6.252], [1.184, 10.183, 13.664], [1.316, 8.785, 7.749], [4.153, 4.334, 8.204], [1.912, 1.136, 11.436], [5.995, 3.208, 6.195], [0.04, 7.7, 5.74], [4.352, 5.691, 7.345], [3.284, 6.005, 11.857], [8.201, 10.25, 13.853], [7.597, 3.036, 6.089], [9.241, 5.176, 5.851], [2.993, 10.213, 9.268], [0.934, 0.954, 12.708], [7.756, 7.068, 11.397], [9.753, 3.099, 7.561], [6.177, 7.499, 11.66], [5.626, 4.54, 5.33], [3.855, 8.33, 7.644], [4.02, 8.399, 6.014], [4.667, 7.1, 5.278], [5.421, 1.825, 5.591], [1.115, 1.322, 7.77], [5.381, 9.597, 10.13], [2.792, 3.655, 7.605], [5.012, 0.698, 7.941], [2.661, 8.774, 8.667], [3.067, 4.83, 5.21], [3.223, 3.388, 11.886], [8.626, 5.834, 8.906], [5.574, 3.296, 16.31], [7.672, 1.354, 17.799], [2.449, 2.723, 23.32], [0.266, 6.18, 17.424], [4.15, 10.015, 19.222], [6.008, 9.028, 19.455], [7.699, 9.121, 22.893], [2.447, 6.535, 21.797], [0.698, 9.122, 22.895], [0.699, 3.871, 22.895], [7.699, 7.648, 21.505], [2.384, 0.992, 19.549], [0.698, 10.373, 21.31], [8.542, 3.944, 17.338], [0.699, 2.4, 21.505], [5.95, 7.976, 23.319], [0.699, 5.122, 21.312], [5.422, 5.319, 15.715], [9.446, 10.415, 23.266], [4.501, 5.977, 17.525], [2.439, 5.922, 19.444], [9.329, 9.052, 19.237], [9.448, 2.723, 23.318], [2.807, 1.387, 15.765], [4.199, 9.121, 22.896], [7.698, 2.398, 21.504], [5.797, 2.251, 18.035], [5.948, 6.534, 21.797], [5.988, 6.318, 19.637], [0.536, 0.978, 17.64], [4.306, 0.899, 17.774], [5.204, 10.481, 15.268], [2.448, 7.974, 23.321], [9.461, 3.758, 19.646], [5.947, 1.285, 21.794], [9.448, 7.974, 23.32], [5.944, 1.038, 19.725], [2.374, 8.943, 19.358], [4.196, 5.121, 21.314], [0.672, 10.073, 19.148], [7.698, 10.372, 21.309], [9.409, 7.809, 17.584], [4.196, 10.371, 21.312], [7.526, 9.019, 17.395], [2.446, 10.416, 23.269], [2.448, 1.286, 21.795], [0.699, 7.649, 21.506], [9.448, 1.286, 21.794], [5.948, 2.725, 23.32], [5.948, 5.166, 23.271], [9.166, 7.718, 15.419], [9.445, 6.356, 19.618], [7.698, 3.87, 22.895], [4.198, 2.399, 21.506], [3.954, 4.946, 14.566], [4.198, 7.647, 21.509], [7.696, 5.122, 21.312], [2.445, 5.166, 23.272], [9.571, 2.374, 18.161], [9.449, 6.535, 21.796], [7.649, 10.265, 19.175], [0.898, 2.294, 13.612], [9.439, 1.032, 19.696], [5.956, 7.606, 17.954], [4.344, 4.956, 19.24], [9.448, 5.164, 23.268], [4.26, 8.672, 17.663], [2.405, 1.941, 17.651], [5.949, 10.416, 23.268], [0.549, 5.072, 19.131], [7.862, 5.006, 19.12], [4.198, 3.87, 22.896], [2.363, 6.202, 14.048], [5.947, 9.83, 12.746], [7.732, 6.371, 17.585], [4.8, 1.988, 14.766], [8.212, 5.766, 12.192], [3.734, 3.312, 18.403], [9.944, 8.712, 13.452], [0.438, 4.358, 12.096], [2.391, 7.528, 17.55], [7.075, 5.037, 14.712], [3.123, 9.948, 14.76], [7.37, 3.983, 12.866], [0.956, 3.458, 17.983], [0.788, 4.903, 14.624], [5.873, 7.333, 15.823], [9.029, 5.29, 15.657], [6.167, 3.842, 19.181], [0.62, 8.833, 17.459], [6.875, 9.126, 15.272], [2.554, 7.878, 15.314]]}, "notes_on_the_results": {"known_limit": "Where our DFT code holds a lanthanide's 4f shell in the core, it uses pslibrary's PAW files with an added f projector. That projector was set by agreement with VASP, so a repeat in VASP isn't wholly independent. "}, "run_times": ["melt and quench of 2 cells with the learned potential PET-MAD, 64 runs (164 atoms): 2,358 to 5,002 s each on 4 vCPUs (AMD EPYC, Intel Xeon).", "r²SCAN relaxation in our DFT code, 128 runs (164 atoms): 153 to 1,364 s each on 16 vCPUs (AMD EPYC, Intel Xeon).", "HSE06 single point in our DFT code, 4 runs (164 atoms): 832 to 1,126 s each on 16 vCPUs (AMD EPYC, Intel Xeon)."]}